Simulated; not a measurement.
{"property": "how strain changes a hop's barrier", "host": "silicon", "formula": "Si", "defect": "N on a site of Si paired with a vacancy of Si", "symbol": "N_Si–v_Si", "method": "Plane-wave PAW DFT, in a supercell of 256 sites with one k-point away from Γ, Gaussian smearing of 0.01 eV and no symmetry, at 0 K and without vibrations, dispersion or spin–orbit coupling. The starts are the lowest form and the highest saddle of the lowest path for long-range travel that a search with elastic bands had found in r²SCAN, without strain and with an older build. That path keeps the vacancy within 4.6 Å of the guest. r²SCAN relaxed the atoms to 0.005 eV/Å without strain, and to 0.01 at each strain of the series. The saddle, to twice those forces, came from a minimum-mode search that tested its curvature and order once but not its ends, and was mostly followed by relaxations across that mode and our own Newton steps along it. HSE06, PBEsol and DD-r²SCAN each moved the atoms again, without strain. Each method has its own lattice and elastic constants, and its cutoff's middle is 570 eV in r²SCAN, 510 eV in HSE06, 510 eV in PBEsol and 570 eV in DD-r²SCAN. DD-r²SCAN is a dielectric-dependent global hybrid on r²SCAN, whose 8.5% of exact exchange is the inverse of r²SCAN's optical permittivity. Each relaxed cell was searched for lower electronic states, with an open shell's net spin held. A strained one starts from the unstrained structure and magnetic order, so another form may come lower under strain. Dipoles come from the stress less the perfect supercell's, averaged over the defect's own symmetry.", "known_error": "This kind missed its check against measurements. The main methods missed five measured migration volumes, all small, by 93% of their mean size on average. Only one was in a host with a gap, germanium, where r²SCAN has the right sign but over twice the size. No saddle's anisotropy was checked. A migration volume can depend on the supercell's size, mostly in oxides and Ge. In r²SCAN a larger supercell changed 13 of 77 migration volumes by over 10% and 0.5 Å³, with a median of 19% among those. Ten of them were among the 32 in oxides, and two among the five in Ge.", "definitions": "Strain and stress are positive in tension. The conventional cell's a lies along x and its b in the plane of x and y, and tensors are listed as xx, yy, zz, yz, xz and xy. The elastic dipole is minus the formation energy's slope in the strain, with the atoms' chemical potentials fixed. The relaxation volume is that energy's slope in the pressure, where 1 Å³ is 6.24 meV/GPa. It's the crystal's change of volume at a fixed number of sites. An atom's listed neighbours are only its nearest, and may leave out bonds that are over about a tenth longer. So these volumes and the series leave out the new site that a vacancy's atom may take elsewhere, which its formation volume and enthalpy would include. The barrier is the saddle's energy over the lowest form's, which needn't lie beside it, and leaves out the defect's formation. The migration dipole is the saddle's less the mean over the lowest form's orientations, and a positive migration volume means that pressure raises the barrier. Under biaxial strain the crystal is a film on the named plane with a free face, and under uniaxial stress a bar along the named direction with free sides, both by linear elasticity. Slopes are for the printed orientation under each equivalent plane or direction. The series takes at each sign the one that lowers the energy most, as if the defect could turn, and does so for the form and the saddle separately, so it gives the easiest copy of this hop, which needn't be enough for long-range travel. The barrier's slopes hold only while a strain splits the lowest form's orientations by less than kT.", "notes": ["This charge needn't be the stable one at a given Fermi level.", "The series changes the barrier by more than the margin at which the search met another saddle on this path. No such rival was strained, so at the larger strains this needn't be the barrier to travel.", "PBEsol has no value for the saddle, since an atom moved 0.41 Å from r²SCAN's structure.", "At a biaxial strain of -2% in r²SCAN, the saddle may have changed its form, as an atom moved 0.28 Å and its energy is 20 meV higher than the stresses account for."], "host_crystal": {"space_group": "Fd-3m", "a_b_c_Å": {"r²SCAN": [5.444, 5.444, 5.444], "HSE06": [5.439, 5.439, 5.439], "PBEsol": [5.432, 5.432, 5.432], "DD-r²SCAN": [5.438, 5.438, 5.438]}, "volume_per_atom_Å3": {"r²SCAN": 20.17, "HSE06": 20.11, "PBEsol": 20.04, "DD-r²SCAN": 20.1}, "bulk_modulus_GPa": {"r²SCAN": 97, "HSE06": 98, "PBEsol": 94, "DD-r²SCAN": 99}, "elastic_constants_in_r²SCAN_GPa": {"C11": 168, "C12": 61, "C44": 81}, "band_gap_eV": {"r²SCAN": 0.77, "HSE06": 1.14, "PBEsol": 0.47, "DD-r²SCAN": 1.13}, "gap_under_pressure_meV_per_GPa": {"r²SCAN": -17.7, "HSE06": -17.8, "PBEsol": -18.8, "DD-r²SCAN": -17.0}}, "lowest_form": {"charge": 0, "net_spin_μB": 1, "structure_in_r²SCAN": {"point_group_within_0.04_Å": "m", "in_words": "One N has 3 Si at 1.84 Å, and lies 0.56 Å from a site of Si, which in the perfect crystal has 4 neighbours at a mean 2.36 Å. A site of Si, which in the perfect crystal has 4 neighbours at a mean 2.36 Å, is empty, with 2 Si at 2.03 Å, 1 Si at 2.40 Å and 1 N at 2.92 Å from its middle. The host's other largest moves are Si by 0.42 Å, Si by 0.42 Å, Si by 0.41 Å and Si by 0.41 Å. The largest moments, in μB, are 0.46 on Si.", "nearest_atoms_Å": ["N 0.84 0.84 0.84", "Si 1.73 -0.50 1.73", "Si -0.49 1.74 1.73", "Si 1.73 1.74 -0.49", "Si 0.19 -2.21 -1.94", "Si -1.94 -2.21 0.19", "Si -2.24 0.50 -2.25"]}, "Bader_charges_and_volumes_in_r²SCAN": "N -2.28 e and 20.1 Å³", "elastic_dipole_eV": {"r²SCAN": [-22.3, -14.5, -22.3, 6.0, 13.4, 6.0], "HSE06": [-23.7, -15.1, -23.7, 6.1, 14.3, 6.1], "PBEsol": [-23.8, -17.2, -23.8, 6.3, 12.9, 6.3], "DD-r²SCAN": [-23.1, -14.7, -23.1, 6.0, 14.0, 6.0]}, "relaxation_volume_Å3": {"r²SCAN": -32.7, "HSE06": -34.1, "PBEsol": -37.0, "DD-r²SCAN": -32.9}}, "saddle": {"charge": 0, "net_spin_μB": 1, "structure_in_r²SCAN": {"point_group_within_0.04_Å": "1", "in_words": "One N has 2 Si at 1.67 to 1.71 Å, and lies 1.02 Å from a site of Si, which in the perfect crystal has 4 neighbours at a mean 2.36 Å. One Si has 1 N at 1.67 Å and 1 Si at 2.38 Å, and lies 0.94 Å from a site of Si, which in the perfect crystal has 4 neighbours at a mean 2.36 Å. A site of Si, which in the perfect crystal has 4 neighbours at a mean 2.36 Å, is empty, with 2 Si at 2.02 to 2.03 Å and 1 Si at 2.46 Å from its middle. A site of Si, which in the perfect crystal has 4 neighbours at a mean 2.36 Å, is empty, with 1 Si at 1.78 Å, 1 Si at 2.11 Å, 1 N at 2.36 Å and 1 Si at 2.38 Å from its middle. The host's other largest moves are Si by 0.42 Å, Si by 0.41 Å, Si by 0.36 Å and Si by 0.30 Å. The largest moments, in μB, are 0.46 on Si, 0.40 on Si and -0.21 on N.", "nearest_atoms_Å": ["Si 0.66 1.29 -0.38", "N 1.04 0.39 0.97", "Si 2.40 -0.25 1.78", "Si -2.87 -0.46 1.46", "Si -2.87 -2.62 -0.67", "Si -1.26 1.25 -2.11", "Si 1.24 -1.47 -2.37", "Si 2.50 2.58 -1.15", "Si -0.13 -2.94 1.82", "Si -1.52 0.98 2.89"]}, "Bader_charges_and_volumes_in_r²SCAN": "N -2.07 e and 19.4 Å³; Si +0.97 e and 16.4 Å³", "elastic_dipole_eV": {"r²SCAN": [-10.9, -11.2, -13.6, -15.1, -5.6, -0.3], "HSE06": [-11.3, -11.1, -15.2, -16.0, -5.9, -0.6], "DD-r²SCAN": [-11.0, -11.2, -14.1, -15.7, -5.7, -0.4]}, "relaxation_volume_Å3": {"r²SCAN": -19.7, "HSE06": -20.5, "DD-r²SCAN": -19.6}}, "hop": {"largest_moves_between_its_ends": "N by (0.4, -1.2, -1.2) Å", "barrier_eV": {"r²SCAN": 3.06, "HSE06": 3.29, "DD-r²SCAN": 3.17}, "migration_dipole_eV": {"r²SCAN": [8.9, 8.5, 6.1, -15.1, -5.6, -0.3], "HSE06": [9.5, 9.7, 5.7, -16.0, -5.9, -0.6], "DD-r²SCAN": [9.3, 9.2, 6.2, -15.7, -5.7, -0.4]}, "migration_volume_Å3": {"r²SCAN": 13.0, "HSE06": 13.6, "DD-r²SCAN": 13.3}, "slopes_of_the_barrier": {"meV_per_%_of_biaxial_strain": {"(0 0 1)": {"r²SCAN": -129, "HSE06": -150, "DD-r²SCAN": -139}, "(0 1 0)": {"r²SCAN": -87, "HSE06": -80, "DD-r²SCAN": -88}, "(1 0 0)": {"r²SCAN": -81, "HSE06": -83, "DD-r²SCAN": -86}}, "meV_per_%_of_strain_under_uniaxial_stress": {"[1 1 0]": {"r²SCAN": -58, "HSE06": -63, "DD-r²SCAN": -60}, "[1 -1 0]": {"r²SCAN": -64, "HSE06": -77, "DD-r²SCAN": -70}, "[1 0 -1]": {"r²SCAN": -101, "HSE06": -100, "DD-r²SCAN": -102}, "[0 1 1]": {"r²SCAN": 123, "HSE06": 131, "DD-r²SCAN": 127}, "[1 0 1]": {"r²SCAN": 19, "HSE06": 25, "DD-r²SCAN": 19}, "[0 1 -1]": {"r²SCAN": -199, "HSE06": -209, "DD-r²SCAN": -208}}}, "classical_rates_with_an_assumed_prefactor_of_1e13_per_s": {"at_400_°C": {"log10_of_hops_per_s": {"r²SCAN": -9.9, "HSE06": -11.6, "DD-r²SCAN": -10.8}, "factor_at_1_GPa_of_pressure": {"r²SCAN": 0.25, "HSE06": 0.23, "DD-r²SCAN": 0.24}, "range_of_the_methods_in_decades": 1.7}, "at_1000_°C": {"log10_of_hops_per_s": {"r²SCAN": 0.9, "HSE06": 0.0, "DD-r²SCAN": 0.4}, "factor_at_1_GPa_of_pressure": {"r²SCAN": 0.48, "HSE06": 0.46, "DD-r²SCAN": 0.47}, "range_of_the_methods_in_decades": 0.9}}}, "agreement_of_the_methods": "Each of the defect's volumes and slopes has 3 to 4 methods. Of the 12 that aren't close to zero, they agree on every sign, and their range is a median 8% of the largest size.", "series_in_r²SCAN": {"hydrostatic_pressure": {"volume_change_%": [-1.5, 0.0, 1.5], "pressure_GPa": [1.5, 0.0, -1.4], "lowest_form": {"change_in_formation_energy_meV": [-314, 0, 279], "mean_distance_from_N_to_its_3_nearest_Si_Å": [1.831, 1.837, 1.844], "mean_distance_from_an_empty_site_of_Si_to_its_neighbours_Å": [2.295, 2.345, 2.395]}, "saddle": {"change_in_formation_energy_meV": [-200, 0, 158], "mean_distance_from_N_to_its_2_nearest_Si_Å": [1.689, 1.692, 1.694], "mean_distance_from_an_empty_site_of_Si_to_its_neighbours_less_any_that_has_left_its_site_Å": [2.113, 2.162, 2.212]}, "barrier_eV": [3.171, 3.057, 2.936]}, "biaxial_strain_on_(0 0 1)_unless_another_is_named": {"strain_%": [-2.0, -1.0, 0.0, 1.0, 2.0], "stress_GPa": [-3.91, -1.9, 0.0, 1.78, 3.46], "volume_change_per_unit_strain": 1.27, "lowest_form": {"plane": ["(0 1 0)", "(0 1 0)", null, "(0 0 1)", "(0 0 1)"], "change_in_formation_energy_meV": [-791, -369, 0, 185, 332], "mean_distance_from_N_to_its_3_nearest_Si_Å": [1.826, 1.832, 1.837, 1.843, 1.849], "mean_distance_from_an_empty_site_of_Si_to_its_neighbours_Å": [2.279, 2.308, 2.345, 2.385, 2.428]}, "saddle": {"plane": ["(1 0 0)", "(1 0 0)", null, "(0 0 1)", "(0 0 1)"], "change_in_formation_energy_meV": [-476, -212, 0, 96, 148], "mean_distance_from_N_to_its_2_nearest_Si_Å": [1.679, 1.69, 1.692, 1.697, 1.702], "mean_distance_from_an_empty_site_of_Si_to_its_neighbours_less_any_that_has_left_its_site_Å": [2.074, 2.117, 2.162, 2.204, 2.246]}, "barrier_eV": [3.372, 3.215, 3.057, 2.969, 2.873]}, "uniaxial_stress_along_[1 1 0]_unless_another_is_named": {"strain_%": [-1.0, 0.0, 1.0], "stress_GPa": [-1.76, 0.0, 1.69], "volume_change_per_unit_strain": 0.59, "lowest_form": {"direction": ["[1 0 -1]", null, "[1 0 1]"], "change_in_formation_energy_meV": [-317, 0, 9], "mean_distance_from_N_to_its_3_nearest_Si_Å": [1.833, 1.837, 1.838], "mean_distance_from_an_empty_site_of_Si_to_its_neighbours_Å": [2.326, 2.345, 2.362]}, "saddle": {"direction": ["[0 1 1]", null, "[0 1 -1]"], "change_in_formation_energy_meV": [-265, 0, -89], "mean_distance_from_N_to_its_2_nearest_Si_Å": [1.689, 1.692, 1.692], "mean_distance_from_an_empty_site_of_Si_to_its_neighbours_less_any_that_has_left_its_site_Å": [2.132, 2.162, 2.173]}, "barrier_eV": [3.109, 3.057, 2.959]}}, "run_times": ["r²SCAN relaxation and search for lower states of the perfect supercell, in the DFT code (256 atoms): 229 s on 16 vCPUs (AMD EPYC).", "r²SCAN relaxation and search for lower states, in the DFT code (255 atoms): 669 s on 16 vCPUs (AMD EPYC).", "r²SCAN relaxations and searches for lower states under strain of the perfect supercell, in the DFT code, 8 runs (256 atoms): 242 to 488 s each on 16 vCPUs (AMD EPYC).", "r²SCAN relaxations and searches for lower states under strain, in the DFT code (255 atoms): 2,162 s on 16 vCPUs (AMD EPYC).", "r²SCAN saddle search and search for lower states, in the DFT code (255 atoms): 2,450 s on 16 vCPUs (AMD EPYC).", "r²SCAN saddle searches and searches for lower states under strain, in the DFT code (255 atoms): 12,463 s on 16 vCPUs (AMD EPYC).", "HSE06 relaxation and search for lower states of the perfect supercell, in the DFT code (256 atoms): 48 s on one H200.", "HSE06 relaxation and search for lower states, in the DFT code (255 atoms): 54 s on one H200.", "HSE06 saddle search and search for lower states, in the DFT code (255 atoms): 192 s on one H200.", "PBEsol relaxation and search for lower states of the perfect supercell, in the DFT code (256 atoms): 74 s on 16 vCPUs (AMD EPYC).", "PBEsol relaxation and search for lower states, in the DFT code (255 atoms): 277 s on 16 vCPUs (AMD EPYC).", "PBEsol saddle search and search for lower states, in the DFT code (255 atoms): 2,116 s on 16 vCPUs (AMD EPYC).", "DD-r²SCAN relaxation and search for lower states of the perfect supercell, in the DFT code (256 atoms): 62 s on one H200.", "DD-r²SCAN relaxation and search for lower states, in the DFT code (255 atoms): 72 s on one H200.", "DD-r²SCAN saddle search and search for lower states, in the DFT code (255 atoms): 125 s on one H200."]}